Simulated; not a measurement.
{"formula": "YNiSb", "space_group": "F-43m", "property": "self-trapping of a carrier as a small polaron", "of": {"carrier": "electron"}, "method": {"name": "r²SCAN supercell at one k-point, searched from several distortions in PBEsol, with the carrier's self-interaction avoided by taking its energy from an orbital of the distorted, neutral cell and its forces from a run with a twentieth of it", "program": "VASP 6.6.1, with our DFT code for the permittivities", "known_error": "In 34 cases in oxides and halides, of which only three were free holes, it agreed with measurement on whether a carrier traps itself."}, "notes": ["A starting distortion around a single atom was calculated for Ni and Y, and for no other element. The ions of Ni are kept low-spin, and the method hasn't been tested on them.", "The values leave out spin–orbit coupling."], "caution": "The crystal's structure or ground state is in some doubt; see the notes after the results.", "structure": {"cell": {"a": 6.33}, "sites": [["Y", "4a", 0, 0, 0], ["Ni", "4c", 0.25, 0.25, 0.25], ["Sb", "4b", 0.5, 0.5, 0.5]], "relaxed_in": "r²SCAN", "starting_structure": "a measured one from the Crystallography Open Database"}, "values": {"trapping_energy_eV": 0.0}, "ground_state": {"method": "r²SCAN", "program": "our DFT code", "energy_above_hull_meV_per_atom": 0, "magnetic_order": "none"}, "notes_on_the_results": {"notes": ["The supercell has 48 atoms, and its images lie 11.0 Å apart. In that cell, at one mean-value k-point, away from Γ, VASP relaxed two starting distortions with PBEsol, in which none bound the electron, and then the likeliest of them with r²SCAN. In r²SCAN, at that k-point, the undistorted cell's lowest empty orbital is 69% on Ni, 24% on Y and 6% on Sb, counting only what lies within spheres about the atoms, which would miss much of it if it is s-like.", "No self-trapped electron was found. From the likeliest starting structure it spread too far to count as localised in both functionals, even when the forces that it exerts on the atoms were artificially increased. So the trapping energy is given as 0. A large polaron, wider than the cell, isn't ruled out.", "The remaining notes are on the crystal's structure and ground state.", "Without spin–orbit coupling, a narrow gap in r²SCAN of a compound of Sb, Te, Hg or Tl can be too wide as well as too narrow."]}, "run_times": {"this_property": ["Our DFT code, r²SCAN single point (3 atoms, 5×5×5 k-mesh): 6 s on 4 vCPUs (AMD EPYC).", "Our DFT code, r²SCAN DFPT Γ-point phonons, permittivity and Born charges with their ground state (3 atoms, 7×7×7 k-mesh, further k-points of its own for the field's response): 22 s on 4 vCPUs (AMD EPYC)."]}}